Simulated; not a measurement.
{"title": "Diffusion of Ru through orthorhombic MoN, by Mo vacancies", "series": ["Guests in orthorhombic MoN, on the Mo site", "Ru in conducting nitrides, on a metal's site"], "method": "Plane-wave PAW DFT in our DFT code, in a neutral periodic cell of the ideal crystal, of fixed size, at 0 K, with no zero-point energy or spin–orbit coupling. The learned potential PET-OMat-S 1.0 proposed starting structures, and gives none of the values. r²SCAN relaxed them with quicker settings: a 2×2×2 k-mesh, a smearing of 0.2 eV, coarser grids, larger cores for a host's late metals, and plane waves that fade out around 390 eV. r²SCAN's energies are single points at those structures, on a 7×7×6 mesh (interpolated from a coarser one) with that cutoff at 510 eV and a search for lower electronic and magnetic states, and are extrapolated from a smearing of 0.1 eV to none. PBEsol, RPBE and optB86b-vdW gave single points on the coarse mesh, with spin only where r²SCAN has moments and with those structures stretched to each one's own lattice, and take r²SCAN's correction for the mesh. ", "search": "The potential found 21 forms and tried 94 paths between them. r²SCAN then made 18 relaxations, screened the saddles that could matter by single points, and made 11 climbing-image elastic bands, from bent starts. No saddle's vibrations were calculated. The search allows one vacancy, within 4.8 Å of the guest, and at most one host atom on a wrong site, so it leaves out clusters of vacancies. This is diffusion through the perfect lattice, while in a real film grain boundaries are often much faster.", "definitions": "The migration barrier is the highest saddle of the lowest path found on which the guest can travel without end, over the defect's lowest form. The pair has to travel as a whole, so the vacancy must also get round the guest, or leave it and come back. A binding energy is positive where the two attract. The activation energies are the highest saddle over the lone guest on its site, with and without the cost of making the vacancy, and hold at low temperature while few guests are paired. But where a vacancy costs less than the binding energy, most guests on these sites are paired in equilibrium, so the one with equilibrium vacancies counts from the pair, and equals the migration barrier. Clusters aren't allowed for. A guest that prefers another sort of site has to pay that difference too. A removed host atom goes to a reservoir at either of two limits. Each is where the host meets that pure element (body-centred cubic Mo; N₂ gas) or, if that comes first, where the other element's vacancies cost nothing. Each method has its own limits, which are named as in r²SCAN. These are outer bounds, which ignore antisites, the host's other compounds and any that the guest would form. A relaxation volume is by how much the defect would swell the crystal at a fixed shape (which the bulk modulus also assumes), and directions are on the conventional cell's three axes.", "known_errors": "Against measurements, the main method's activation energies with equilibrium vacancies, taken at a pure element's chemical potential or midway between the two and not at these records' narrower limits, were 51% off on average (2.25 eV, and at worst 101% too high, for Mo in MoSi₂) for 10 cases in TiC, ZrC, NbC, NiAl, MoSi₂, TiSi₂, CoSi₂ and TiN, and 9 were too high. That misses our mark for the values. The other functionals erred alike. The cell's size and the search's limits explain a part. The rest, which wasn't tested, is probably that real samples are off stoichiometry, and diffuse by clusters of defects or along boundaries. So diffusion in a real film may be many decades faster. The barrier wasn't checked apart from the other terms. In tests, a final mesh 1.6 times as dense moved 9 barriers by 0.01 eV on average (0.4% of their size, and 0.03 eV at most), and 21 vacancies' formation energies by 0.03 eV on average (1.4% of their size, and 0.13 eV at most). Cells of twice the size moved 14 barriers by 0.09 eV on average (3.0% of their size, and 0.39 eV at most), and 12 vacancies' formation energies by 0.07 eV on average (2.3% of their size, and 0.29 eV at most). VASP in our DFT code's place moved 7 barriers by 0.01 eV on average (0.3% of their size, and 0.02 eV at most), and 4 vacancies' formation energies by 0.01 eV on average (0.3% of their size, and 0.02 eV at most). The search can miss a lower path or form. Of 53 routes that a test searched again, twice as hard and with other potentials, 4 ended with a saddle or a resting form over 0.1 eV lower, and 2 with one that much higher, by up to 23% of the barrier. Binding energies are less sure in proportion. The denser mesh moved 7 of them by 0.03 eV on average (9% of their size, and 0.06 eV at most), and the larger cells moved 10 by 0.04 eV (10%, and 0.14 eV at most).", "doubts": ["Some of these results are doubtful; see the notes after them."], "host": {"name": "orthorhombic MoN", "structure": "MnP type, a distortion of the NiAs stacking, as a model of the hexagonal δ phase, which is unstable at 0 K in r²SCAN", "space_group": "Pnma (62)", "r²SCAN lattice constants, Å": [5.619, 2.854, 5.016], "r²SCAN bulk modulus, GPa": 355, "supercell": "96 sites, at least 10.24 Å from their images", "formation energy, eV per atom": {"r²SCAN": -0.51, "PBEsol": -0.61, "RPBE": -0.22, "optB86b-vdW": -0.59}, "r²SCAN mean Bader charges, e": {"Mo": 1.48, "N": -1.48}, "r²SCAN chemical potentials, in eV from the pure elements'": {"Mo-rich": {"Mo": 0.0, "N": -1.03}, "N-rich": {"Mo": -1.03, "N": 0.0}}}, "values": {"migration barrier, eV": {"r²SCAN": 2.61, "PBEsol": 3.14, "RPBE": 2.66, "optB86b-vdW": 2.97}, "vacancy's formation energy, eV": {"against pure Mo": {"r²SCAN": 1.04, "PBEsol": 1.07, "RPBE": 0.53, "optB86b-vdW": 1.07}, "Mo-rich": {"r²SCAN": 1.04, "PBEsol": 1.07, "RPBE": 0.53, "optB86b-vdW": 1.07}, "N-rich": {"r²SCAN": 0.01, "PBEsol": 0.0, "RPBE": 0.09, "optB86b-vdW": 0.0}}, "activation energy with equilibrium vacancies, eV": {"Mo-rich": {"r²SCAN": 3.43, "PBEsol": 3.95, "RPBE": 2.95, "optB86b-vdW": 3.8}, "N-rich": {"r²SCAN": 2.61, "PBEsol": 3.14, "RPBE": 2.66, "optB86b-vdW": 2.97}}, "binding energy of the lowest pair, eV": {"r²SCAN": 0.22, "PBEsol": 0.26, "RPBE": 0.24, "optB86b-vdW": 0.25}, "activation energy at a fixed concentration of vacancies, eV": {"r²SCAN": 2.39, "PBEsol": 2.88, "RPBE": 2.43, "optB86b-vdW": 2.72}, "r²SCAN binding energy of a pair 4.04 Å apart, partly with the quicker settings, eV": 0.03, "the path's highest hop that moves the guest": {"in which": "the guest moves 2.75 Å", "its top over the lowest pair, eV": {"r²SCAN": 2.56, "PBEsol": 2.75, "RPBE": 2.38, "optB86b-vdW": 2.62}}, "directions": "That barrier is for travel along [0 1 0] or any equivalent. A vacancy that goes further than 4.8 Å from the guest wasn't tried, and might open more directions at that barrier.", "migration barrier within the (1 0 0) plane or any equivalent (an upper bound), eV": {"r²SCAN": 2.77, "PBEsol": 3.23, "RPBE": 2.81, "optB86b-vdW": 3.06}, "migration barrier in all three dimensions (an upper bound), eV": {"r²SCAN": 2.85, "PBEsol": 3.33, "RPBE": 2.89, "optB86b-vdW": 3.16}, "agreement": "r²SCAN, PBEsol, RPBE and optB86b-vdW put the migration barrier from 2.61 to 3.14 eV, a spread of 20% of r²SCAN's value."}, "rates": {"about": "Each is log₁₀ of a rate in s⁻¹, as ν exp(−E/kT) with that functional's energy. ν is 4.5 THz, the frequency in a sine-shaped well of the limiting hop's r²SCAN height, length and mass. That leaves out the entropy and the number of equivalent hops, which can add two or more decades, and an error of 0.1 eV is 0.75 decades at 400 °C.", "one pair's passages over the highest saddle": {"100 °C": {"r²SCAN": -22.6, "PBEsol": -29.7, "RPBE": -23.3, "optB86b-vdW": -27.5}, "400 °C": {"r²SCAN": -6.9, "PBEsol": -10.8, "RPBE": -7.3, "optB86b-vdW": -9.6}, "800 °C": {"r²SCAN": 0.4, "PBEsol": -2.1, "RPBE": 0.1, "optB86b-vdW": -1.3}}}, "the lowest form, in r²SCAN": {"form": "The guest is on a site of Mo, 0.18 Å from its centre. Empty site: Mo (2.6 Å from the guest).", "guest's nearest atoms' distances, Å": {"N": [2.06, 2.07, 2.08, 2.35, 2.35, 2.35]}, "guest's Bader charge, e": 0.94, "guest's Bader volume, Å³": 12.0, "guest's moment, μB": 0.0, "relaxation volume, Å³": -6.2, "atoms around the guest (x y z from it, Å)": "N 1.17 1.41 -0.94; N 1.16 -1.42 -0.94; N 1.23 0.00 1.67; N -1.68 -1.46 0.76; N -1.52 -0.01 -1.79; N -1.69 1.45 0.76; Mo -0.17 1.49 2.24; Mo -0.16 -1.50 2.24; Mo -0.17 2.85 0.01; Mo -0.17 -2.87 0.01; Mo -2.99 0.00 -0.26; Mo -0.14 1.40 -2.72; Mo -0.15 -1.41 -2.72"}, "the highest saddle, in r²SCAN": {"on a hop in which": "an atom of Mo moves 2.53 Å", "that atom's nearest atoms' distances, Å": {"N": [1.95, 2.0, 2.2, 2.27], "Mo": [2.44]}, "guest's nearest atoms' distances, Å": {"N": [2.15, 2.16, 2.17, 2.18, 2.18, 2.27], "Mo": [2.7, 2.71, 2.8]}, "guest's Bader charge, e": 0.91, "guest's Bader volume, Å³": 12.0, "guest's moment, μB": 0.03, "relaxation volume, Å³": -1.9, "atoms around the guest (x y z from it, Å)": "N 1.46 -0.06 1.58; N 1.28 -1.47 -0.93; N -1.27 -0.01 -1.76; N 1.36 1.45 -0.89; N -1.44 1.43 0.79; N -1.73 -1.31 0.68; Mo 0.04 1.45 2.28; Mo -0.22 -2.34 1.34; Mo 2.79 -0.08 -0.20; Mo -2.82 0.11 -0.23; Mo 0.02 2.90 0.06; Mo 0.02 -1.52 -2.68; Mo 0.03 1.44 -2.73"}, "path": {"about": "Energies here are r²SCAN's with the quicker settings, over form A, which is the lowest with the final ones. These hops can be repeated without end, and each round advances the guest by 1.43 Å along [0 1 0] on average.", "forms": {"A": {"energy, eV": 0.0, "form": "The guest is on a site of Mo, 0.18 Å from its centre. Empty site: Mo (2.6 Å from the guest)."}, "B": {"energy, eV": 0.09, "form": "The guest is on a site of Mo, 0.06 Å from its centre. Empty site: Mo (2.6 Å from the guest)."}, "C": {"energy, eV": 0.21, "form": "The guest is on a site of Mo, 0.06 Å from its centre. Empty site: Mo (2.8 Å from the guest)."}}, "hops": [{"from": "B", "to": "C", "in which": "an atom of Mo moves 2.53 Å", "top, eV": 2.61}, {"from": "C", "to": "C", "in which": "the guest moves 2.75 Å", "top, eV": 2.53}, {"from": "C", "to": "B", "in which": "an atom of Mo moves 2.53 Å", "top, eV": 2.61}, {"from": "B", "to": "B", "in which": "the guest moves 2.61 Å", "top, eV": 1.83}]}, "notes_on_the_results": {"doubts": ["With the quicker settings the perfect supercell distorts by itself, and gains 0.07 eV. Its defects may distort it differently, so their energies are uncertain by about that much.", "The search stopped with hops still untried that might give a lower path."]}, "run_times": ["r²SCAN relaxation of the perfect supercell, in our DFT code (96 atoms): 48 s on 16 vCPUs (AMD EPYC).", "r²SCAN single points at the full cutoff, on the fine mesh with a search for lower electronic states, and on the coarse mesh, in our DFT code, 12 runs (95 to 96 atoms): 384 to 817 s each on 16 vCPUs (AMD EPYC, Intel Xeon).", "single points in PBEsol, RPBE, optB86b-vdW, in our DFT code, 4 runs (95 to 96 atoms): 63 to 6,530 s each on 8 vCPUs (AMD EPYC, Intel Xeon).", "relaxations of a reference crystal or molecule in each functional, in our DFT code, 8 runs (1 to 8 atoms): 6 to 66 s each on 8 vCPUs (AMD EPYC).", "a search for forms and paths with the learned potential PET-OMat-S 1.0, which only proposes structures (95 atoms): 996 s on 8 vCPUs (AMD EPYC).", "a stretch of the search for the lowest path, which is many r²SCAN relaxations and elastic bands, in our DFT code, 7 runs (95 atoms): 3 to 3,936 s each on 16 vCPUs (AMD EPYC, Intel Xeon).", "single points in HSE06, in our DFT code (95 atoms): 69 s on one H200.", "a search for single sites' forms with the learned potential PET-OMat-S 1.0, which only proposes structures, 2 runs (95 to 96 atoms): 43 to 493 s each on 4 vCPUs (AMD EPYC).", "r²SCAN relaxations of one site, in our DFT code, 2 runs (95 to 96 atoms): 68 to 167 s each on 8 vCPUs (AMD EPYC)."]}